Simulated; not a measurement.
{"formula": "Ca2LaMoO6", "space_group": "P2_1/c", "property": "refractive index and optical absorption", "method": {"name": "r²SCAN+U by independent particles, moved to HSE06's gap, without excitons, local fields, phonons or spin–orbit coupling", "program": "dft", "known_error": "We have no test on magnets, and in our tests on 54 other crystals with direct gaps over 1.2 eV, it missed the refractive index measured below the gap by 3% on average."}, "notes": ["In a magnet one shift for all transitions is crude, and those within an ion's own shell, which colour many such crystals, are missing. r²SCAN+U misplaces the f levels of La, so the transitions from or to them are unreliable.", "The onsets share the error of HSE06's gap. In our one test on a magnet of a 4d or 5d metal HSE06's gap was about 2 eV wider than the measured one, and in 44 magnetic insulators of 3d metals it missed by 0.7 eV on average.", "Coordinates of k are in the reciprocal axes of the conventional cell.", "The remaining notes are on the crystal's structure and ground state.", "The gap in r²SCAN+U may be too narrow, but a U on Mo or W can also open a gap in a crystal that is really a metal.", "r²SCAN+U can choose the wrong magnetic order, or give one to a crystal that really has none.", "A U can give moments to a compound with one d electron that really has none, as it does the metal SrVO₃, and VO₂, whose ions really pair."], "caution": "Some of these results are doubtful; see the notes after them.", "structure": {"cell": {"a": 5.608, "b": 5.982, "c": 9.962, "beta": 124.36}, "sites": [["Ca", "4e", 0.2282, 0.0523, 0.7378], ["La", "2a", 0, 0, 0], ["Mo", "2d", 0.5, 0, 0.5], ["O", "4e", 0.1694, 0.1598, 0.4568], ["O", "4e", 0.2492, 0.7198, 0.4148], ["O", "4e", 0.3999, 0.077, 0.2755]], "relaxed_in": "r²SCAN+U (U = 2.7 eV on Mo)", "starting_structure": "a calculated one from the Alexandria database"}, "values": {"refractive_index_at_long_wavelengths": 2.16, "electronic_permittivity": 4.68, "refractive_index_at_589_nm": 2.04, "refractive_index_at_589_nm_by_polarisation": {"at 47° from c": 1.88, "along b": 2.04, "at 13° from a": 2.22}, "birefringence_at_long_wavelengths": 0.09, "birefringence_at_589_nm": 0.34, "abbe_number": null, "onset_of_direct_absorption_at_1_per_μm_eV": 1.91, "onset_above_band_gap_eV": 0.58, "onset_of_direct_absorption_at_10_per_μm_eV": 2.06, "direct_absorption_at_589_nm_per_μm": 8.8, "efficiency_of_an_ideal_solar_cell_0.5_μm_thick_by_direct_absorption_percent": 8.5}, "ground_state": {"method": "r²SCAN+U", "program": "dft", "energy_above_hull_meV_per_atom": 85, "magnetic_order": "ferromagnetic", "kind_of_order_is_decided_in_this_method": false}, "notes_on_the_results": {"notes": ["Every transition is moved up by 0.38 eV, which makes the least direct gap 1.63 eV, as in HSE06. The band gap in HSE06 is 1.33 eV, and without phonons nothing is absorbed between the two.", "The transition across r²SCAN+U's least direct gap, at a point near k = (0.02, 0, 0.35), is forbidden or nearly so: its Kane energy 2|p|²/m is under 0.01 eV. The first transition at that point whose mean Kane energy is 1 eV or more lies 2.85 eV higher.", "The polarisations' onsets lie close together: their spread, from where one reaches 1 per μm to where all do, is 0.06 eV.", "Up to 9 eV, the mean ε₂, smoothed by 0.1 eV, has peaks of 1.1 at 2.1 eV, 4.5 at 5.0 eV, 5.2 at 7.1 eV and 5.4 at 8.3 eV.", "Light of 589 nm lies above the direct gap, so the index there is the real part of a complex one, which we haven't tested and which can change fast with the wavelength. The mean index doesn't rise from 656 nm to 486, where it is 2.37 and 2.22, so it has no Abbe number.", "Sunlight (AM1.5G) offers 35.2 mA/cm² above the band gap of 1.33 eV, of which a film 500 nm thick on a mirror, with no reflection at its front, absorbs 9.2 by direct transitions. With only the radiative loss of a perfect absorber with that gap, a film's efficiency would be 8.5%.", "HSE06 can hold up moments and open a false gap in a compound of a 4d or 5d metal that is really a metal, as many ruthenates and molybdates are.", "The remaining notes are on the crystal's structure and ground state.", "The magnetic order is undecided, since the lowest states are too close to rank with confidence.", "The gap depends on the order: in r²SCAN+U and on the same k-points, another state, with opposed spins and no net moment, has a gap that is 0.37 eV wider."]}, "run_times": {"this_property": ["HSE06 single point with band energies, 2 runs (20 atoms, 36 k-points, bands at 8 k-points, spin-polarised): 86 s to 2.1 min each on 16 vCPUs.", "PBEsol+U single point, 2 runs (20 atoms, 12 k-points, spin-polarised): 19 to 23 s each on 4 vCPUs (Intel Xeon).", "PBEsol+U search for the lowest filling of the orbitals (20 atoms, 12 k-points, spin-polarised, light settings): 4.8 min on 4 vCPUs (Intel Xeon).", "r²SCAN+U single point with independent-particle optics (20 atoms, 160 k-points, 196 bands, k·p interpolation between the k-points, spin-polarised): 89 s on 16 vCPUs (Intel Xeon).", "r²SCAN+U single point with independent-particle optics (20 atoms, 160 k-points, 1 k-point for the optics, 80 empty bands, spin-polarised): 1.7 min on 16 vCPUs (Intel Xeon).", "Together these used 2.2 vCPU-hours."]}}